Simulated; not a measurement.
{"formula": "Y2Pd14B5", "space_group": "I4_1/amd", "property": "orbital make-up of the electronic states", "method": {"name": "r²SCAN, with Löwdin's projections of the states", "program": "our DFT code", "known_error": "In our tests on 61 crystals, our DFT code and VASP agreed within 0.05 eV on a centre and 1 point on a share nine times in ten, but another choice of orbitals often changes a share by 10 to 60% of itself, and typically moves a centre by 0.1 eV, or by 0.3 for an early metal's d and 0.7 for a metal's p."}, "notes": ["Our DFT code projects the states on free atoms' orbitals, made orthogonal by Löwdin's method, and our own script averages over energy, so counts and shares are approximate.", "A shell's centre is the mean energy of the middle 80% of its filled states, over all its element's atoms, and its marks are the means around their 10% and 90% points. Its count includes its share of the bonds, so a formally empty shell has one too.", "Energies are from the Fermi level, and states are counted down to −12 eV, or −17 for Y 4d and B 2p. A shell may have gaps between its marks, so its centre is a mean and needn't be a level. Weight in a distant band can pull a mark far out, and the centre too.", "Densities of states are of both spins, and are converged to about 5%, except beside narrow peaks and in dips. Those at the Fermi level are averaged over about 0.1 eV, so beside a steep edge they take in its tail.", "The rest of the states lies in shells that aren't named, such as most elements' outer s, or in no orbital, as between the atoms. Most metals' empty p shells aren't projected on, so their neighbours' counts and shares take in part of that weight.", "The d shell of Y is wide enough to take in part of the neighbours' states, so its weight in the filled states and at the Fermi level can be too high."], "structure": {"origin_choice": 2, "cell": {"a": 8.235, "c": 17.052}, "sites": [["Y", "8e", 0, 0.25, 0.1592], ["Pd", "8c", 0, 0, 0], ["Pd", "16g", 0.187, 0.437, 0.875], ["Pd", "16h", 0, 0.037, 0.7305], ["Pd", "16h", 0, 0.0813, 0.4325], ["B", "4a", 0, 0.75, 0.125], ["B", "16f", 0.2894, 0, 0]], "relaxed_in": "r²SCAN", "starting_structure": "a measured one from the Crystallography Open Database"}, "values": {"filled_shells": {"Y 4d": {"electrons_per_atom": 1.9, "centre_eV": -3.43, "lower_mark_eV": -6.6, "upper_mark_eV": -0.7}, "Pd 4d": {"electrons_per_atom": 9.2, "centre_eV": -3.41, "lower_mark_eV": -5.5, "upper_mark_eV": -1.5}, "B 2p": {"electrons_per_atom": 2.4, "centre_eV": -4.32, "lower_mark_eV": -6.2, "upper_mark_eV": -0.7}}, "states_at_the_fermi_level_per_eV_per_atom": 0.33, "mean_states_per_eV_per_atom_in_ranges_from_the_fermi_level": {"−1.5 to 0 eV": 0.53, "−0.3 to 0 eV": 0.39, "0 to 0.3 eV": 0.28, "0 to 1.5 eV": 0.3}, "shares_at_the_fermi_level_percent": {"Pd 4d": 45, "B 2p": 24, "Y 4d": 9, "the rest": 22}, "states_at_the_fermi_level_per_eV_per_atom_of_its_element": {"Y 4d": 0.3, "Pd 4d": 0.22, "B 2p": 0.33}}, "ground_state": {"method": "r²SCAN", "program": "our DFT code", "energy_above_hull_meV_per_atom": 51, "magnetic_order": "none"}, "notes_on_the_results": {"notes": ["Within 1.5 eV of the Fermi level the density of states, per eV and atom and averaged over about 0.1 eV, is highest (1.10) at the lower end of that range. Within 1.5 eV of the Fermi level it is lowest (0.21) at +0.80 eV."]}, "run_times": {"this_property": ["Our DFT code, r²SCAN single point with density of states (42 atoms, 5×5×5 k-mesh, 9×9×9 k-mesh for the density of states): 2.3 min on 16 vCPUs (AMD EPYC)."]}}